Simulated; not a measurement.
{"formula": "NaCuPu2O8", "space_group": "P-1", "property": "relaxed structure and formation energy", "method": {"name": "r²SCAN", "program": "dft", "known_error": "On compounds of Pa to Cm in our tests, with or without rVV10, it missed over 50 measured formation enthalpies by 0.07 to 0.08 eV per atom and 147 volumes by 2.2% on average."}, "notes": ["A learned potential took the relaxation's first steps, and DFT finished it. No distortion of lower symmetry was looked for, except any that an order of spins or orbitals brings, so the crystal may be unstable against one.", "The values with spin–orbit coupling rest on a further run, with no atom moved and the spins started along c. All the others leave it out. With Pa to Cm we haven't tested the coupling's effect on the formation energy against measurement, and it can differ much between functionals and between programs.", "The hull is built from a list of measured and predicted phases of these elements, in the same method. Most of those were relaxed by a learned potential and then loosely by DFT, which in a few left the potential's cell as it was.", "In our tests the cohesive energies of 22 transition metals missed by 0.4 eV per atom on average, and a compound carries its elements' errors in proportion.", "In our tests the cohesive energies of Th to Cm missed by up to 1 eV per atom.", "The density takes Pu's mass number as 244.", "A label such as O1 counts that element's sites, in the structure's order.", "The formation energy is relative to bcc Na, fcc Cu, distorted δ-Pu (not its usual form, antiferromagnetic in r²SCAN, unlike the real metal) and O₂ molecules.", "Our list of phases has no other structure of this formula, so none was compared.", "A partly filled 5f shell has several states in r²SCAN, and a calculation can end in one that is up to 0.1 eV per atom above the lowest, with another gap and another ranking of the magnetic orders.", "The moments on plutonium are the spins alone, without the orbital moment, which opposes the spin and is usually as large or larger. The real moments on plutonium, and their order, may be quite different, or they may vanish.", "Plutonium has no stable isotope, so this crystal is radioactive.", "Without a U, r²SCAN can turn an insulating oxide or halide with moments into a metal.", "r²SCAN can give a metal moments that are too large, or that the real one lacks, and can choose the wrong order."], "caution": "Some of these results are doubtful; see the notes after them.", "structure": {"cell": {"a": 4.702, "b": 4.718, "c": 6.899, "alpha": 87.12, "beta": 91.18, "gamma": 89.61}, "sites": [["Na", "1a", 0, 0, 0], ["Cu", "1b", 0, 0, 0.5], ["Pu", "2i", 0.4939, 0.5113, 0.7478], ["O", "2i", 0.2084, 0.7912, 0.7252], ["O", "2i", 0.232, 0.7631, 0.2492], ["O", "2i", 0.296, 0.2922, 0.4964], ["O", "2i", 0.3173, 0.321, 0.9889]], "relaxed_in": "r²SCAN", "before_relaxation": {"source": "a calculated one from the Alexandria database", "space_group": "P-1", "cell": {"a": 4.793, "b": 4.808, "c": 6.927, "alpha": 87.28, "beta": 89.42, "gamma": 88.95}, "sites": [["Na", "1a", 0, 0, 0], ["Cu", "1b", 0, 0, 0.5], ["Pu", "2i", 0.4999, 0.5094, 0.7468], ["O", "2i", 0.2153, 0.7863, 0.7288], ["O", "2i", 0.2255, 0.77, 0.2567], ["O", "2i", 0.306, 0.3028, 0.4917], ["O", "2i", 0.3209, 0.325, 0.9818]]}}, "values": {"formation_energy_eV_per_atom": -2.107, "energy_above_hull_meV_per_atom": 110, "cohesive_energy_eV_per_atom": 4.95, "band_gap_eV": 0.0, "states_at_fermi_level_per_eV_per_atom": 0.04, "unenhanced_sommerfeld_coefficient_mJ_per_K2_per_mol_of_atoms": 0.11, "density_g_per_cm3": 7.64, "volume_Å3_per_atom": 12.73, "magnetic_order": "antiferromagnetic", "kind_of_order_is_decided_in_this_method": true, "net_moment_μB_per_formula_unit": 0.0, "formation_energy_with_spin_orbit_eV_per_atom": -2.186, "band_gap_with_spin_orbit_eV": 0.0, "states_at_fermi_level_with_spin_orbit_per_eV_per_atom": 0.06, "dimensions_of_bonding": 3, "is_polar": false, "nearest_neighbours_Å": {"Pu–O": 1.82, "Cu–O": 1.97, "Na–O": 2.13}, "neighbours": {"Na": "6 O (2 at 2.13, 2 at 2.26 and 2 at 2.40 Å) [NaO₆ octahedron, uneven bonds, angles 79 to 101°]", "Cu": "6 O (2 at 1.97, 2 at 2.03 and 2 at 2.38 Å) [CuO₆ octahedron, uneven bonds, angles 84 to 96°]", "Pu": "6 O at 1.82 to 2.25 Å [PuO₆ octahedron, uneven bonds, angles 70 to 108°]", "O1": "1 Pu at 1.88 Å, 1 Cu at 2.03 Å and 1 Na at 2.40 Å", "O2": "1 Pu at 1.82 Å, 1 Na at 2.26 Å and 1 Cu at 2.38 Å", "O3": "1 Cu at 1.97 Å and 2 Pu at 2.14 and 2.25 Å", "O4": "2 Pu at 2.04 and 2.19 Å and 1 Na at 2.13 Å"}, "shortest_distances_of_other_pairs_Å": {"Pu–Pu": 3.43, "Na–Cu": 3.45, "Cu–Pu": 3.61, "Na–Pu": 3.72}, "lowest_mixture_of_other_formulas": [{"formula": "Na2Pu2O7", "space_group": "P2_1/m", "share_of_atoms": 0.458, "formation_energy_eV_per_atom": -2.595, "structure_is_by_analogy": true}, {"formula": "PuO2", "space_group": "Fm-3m", "share_of_atoms": 0.25, "formation_energy_eV_per_atom": -3.581, "structure_is_from": "the Materials Project"}, {"formula": "Cu3O4", "space_group": "P2_1/c", "share_of_atoms": 0.194, "formation_energy_eV_per_atom": -0.668, "structure_is_by_analogy": true}, {"formula": "O2", "space_group": "C2/m", "share_of_atoms": 0.097, "formation_energy_eV_per_atom": -0.028, "structure_is_from": "the Materials Project"}], "energy_above_that_mixture_meV_per_atom": 110}, "notes_on_the_results": {"notes": ["The states at the Fermi level are averaged over about 0.1 eV. Its bands overlap so little that this average may be what gives it most of them, so they and the Sommerfeld coefficient are only rough.", "Through its 6 O, Na shares edges with 2 Cu, and corners with 8 Pu. Through its 6 O, Cu shares edges with 2 Na, and corners with 8 Pu. Through its 6 O, Pu shares edges with 2 Pu, and corners with 4 Na and 4 Cu.", "Any gap is under 0.05 eV, as the valence and conduction bands touch or nearly do. r²SCAN puts the filled 5f levels of plutonium too high and the empty ones too low, which can close a gap.", "With spin–orbit coupling any gap is at most 0.01 eV."]}, "run_times": {"relaxation_and_ground_state": ["The learned potential PET-OMat, first guess at the structure, which DFT may not use (12 atoms): 10 s on 4 vCPUs (AMD EPYC).", "r²SCAN single point (12 atoms, 60 k-points, spin-polarised): 61 s on 4 vCPUs (Intel Xeon).", "r²SCAN single point, 41 runs: from 27 s (12 atoms, 192 k-points, light settings) to 6.5 min (24 atoms, 100 k-points, spin-polarised, light settings) on 16 vCPUs, summing to 72 min.", "r²SCAN relaxation, 8 runs (spin-polarised): from 3.0 min (12 atoms, 594 k-points, 3 steps) to 21 min (24 atoms, 128 k-points, 13 steps) on 16 vCPUs (Intel Xeon), summing to 68 min.", "r²SCAN single point with band energies, 2 runs (24 atoms, 288 k-points, spin-polarised): 2.5 min (bands at 29 k-points) and 3.9 min (bands at 392 k-points) on 16 vCPUs (Intel Xeon).", "r²SCAN single point with density of states (24 atoms, 72 k-points, 576-point k-mesh for the density of states, spin-polarised): 84 s on 16 vCPUs (Intel Xeon).", "r²SCAN+SOC single point with density of states (24 atoms, 72 k-points, 576-point k-mesh for the density of states): 27 min on 16 vCPUs (Intel Xeon).", "r²SCAN+SOC single point with band energies (24 atoms, 72 k-points, bands at 12 k-points): 6.6 min on 16 vCPUs (AMD EPYC).", "Together these used 48 vCPU-hours."]}}